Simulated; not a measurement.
{"formula": "LaIrGe3", "space_group": "I4mm", "property": "vacancy", "of": {"defect": "La vacancy", "charge": 0}, "method": {"name": "r²SCAN supercell, relaxed in a fixed cell", "program": "dft", "known_error": "In 25 pure metals the vacancy's energy was 0.3 eV from the measured one on average and up to 1.1 eV off; no alloy or metallic compound was checked, and of magnetic compounds only two oxides, whose O vacancies were 0.3 and 0.9 eV too high."}, "notes": ["It is in a supercell of 50 atoms that repeats every 10.0 Å.", "In the compound the chemical potential of La is at most its element's, and wherever it is lower, the vacancy costs less by as much.", "The values leave out spin–orbit coupling."], "structure": {"cell": {"a": 4.452, "c": 10.092}, "sites": [["La", "2a", 0, 0, 0], ["Ir", "2a", 0, 0, 0.3397], ["Ge", "2a", 0, 0, 0.5781], ["Ge", "4b", 0, 0.5, 0.2365]], "relaxed_in": "r²SCAN", "starting_structure": "a calculated one from the Materials Project"}, "values": {"formation_energy_with_its_atom_put_in_its_element_eV": 4.35, "the_same_with_no_atom_moved_eV": 4.7, "element_as": "double hcp La (space group P6_3/mmc)", "change_of_net_moment_muB": 0.0}, "ground_state": {"method": "r²SCAN", "program": "dft", "energy_above_hull_meV_per_atom": 0, "magnetic_order": "none"}, "notes_on_the_results": {"notes": ["Relaxing moves the nearest atoms: 12 Ge by 0.09 Å inwards on average; 5 Ir by 0.04 Å outwards.", "A learned potential (PET-OMat) gave DFT its first guess, and found no other low minimum by pushing the atoms around this vacancy."]}, "run_times": {"this_property": ["The learned potential PET-OMat, relaxations of a supercell with a vacancy (49 atoms, 1 defect position): 33 s on 16 vCPUs (Intel Xeon).", "r²SCAN relaxation in a fixed cell, 2 runs (18 k-points): 60 s (49 atoms, 6 steps) and 2.0 min (50 atoms, 4 steps) on 16 vCPUs (Intel Xeon).", "r²SCAN single point, 5 runs: from 19 s (5 atoms, 1,500 k-points) to 12 min (49 atoms, 150 k-points) on 16 vCPUs (Intel Xeon), summing to 18 min.", "r²SCAN single point (5 atoms, 180 k-points): 29 s on 4 vCPUs (Intel Xeon).", "Together these used 5.7 vCPU-hours.", "Its runs, timed or not, include those on the perfect crystal, but not any shared ones behind its element's energy."]}}